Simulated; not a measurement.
{"formula": "NaCl", "space_group": "Fm-3m", "property": "the electronic and static permittivities, Born charges and optical vibrations at Γ", "method": {"name": "the dielectric response, starting from the crystal as relaxed in B3LYP", "program": "our DFT code", "run_in": "B3LYP", "as_run": ["Our DFT code calculated the response to a field and the vibrations at Γ by perturbation theory in B3LYP, for the relaxed crystal."], "by_quantity": ["birefringence: B3LYP, of the electrons alone, at long wavelengths; in size", "refractive index: B3LYP, of the electrons alone, at long wavelengths"], "in_general": "Perturbation theory gives the electronic permittivity and, except in most magnets, the Born charges. Where it can't take the ground state's functional, another stands in. Harmonic vibrations give the ions' part. Against measurements, r²SCAN's electronic permittivity was typically 5% off (HSE06's 2%), at worst 31% high or 66% low, and the top frequency 3%. Across 120 crystals, r²SCAN's static permittivity was typically 4% off below 20, and 21% above. Our DFT code gives the electrons' response and force constants. A repeat uses VASP. Our own scripts take slopes where runs give only forces or Berry phases, impose symmetry and sum rules, find the modes, and apply Gonze and Lee's formulas."}, "notes": ["Our DFT code calculated the response to a field and the vibrations at Γ by perturbation theory in B3LYP, for the relaxed crystal."], "values": {"electronic_permittivity": 2.35, "static_permittivity": 6.6, "refractive_index": 1.533, "birefringence": 0, "lowest_optical_vibration_at_Γ_in_cm⁻¹": 148, "highest_vibration_at_Γ_without_the_longitudinal_shift_in_cm⁻¹": 148, "highest_vibration_at_Γ_with_the_longitudinal_shift_in_cm⁻¹": 248}, "structure": {"cell": {"a": 5.696}, "sites": [["Na", "4a", 0, 0, 0], ["Cl", "4b", 0.5, 0.5, 0.5]], "relaxed_in": "B3LYP", "starting_structure": "a measured one from the Crystallography Open Database"}, "notes_on_the_results": {"notes": ["Electronic permittivity ε∞, with the ions held: 2.35. Well below the gap and above the vibrations, the mean gives a refractive index of 1.533.", "Born charges in e, as means over directions: Na +1.10, Cl −1.10.", "Static permittivity, with the ions free and the cell held: 6.61. The ions' part comes from the vibration at 148 cm⁻¹, whose kinetic energy is 61% Na and 39% Cl.", "Optical vibrations at Γ, without the longitudinal shift, in cm⁻¹: 148* (×3). Those marked * are infrared-active. With the field that a long polar wave brings, the highest frequency in any direction is 248 cm⁻¹."]}, "run_times": {"this_calculation": ["Our DFT code, B3LYP DFPT Γ-point phonons with their ground state (2 atoms, 6×6×6 k-mesh): 14 s on 16 vCPUs (Intel Xeon).", "Our DFT code, B3LYP single point (2 atoms, 4×4×4 k-mesh): 4 s on 16 vCPUs (Intel Xeon).", "Our DFT code, B3LYP DFPT permittivity and Born charges with their ground state (2 atoms, 4×4×4 k-mesh): 5 s on 16 vCPUs (Intel Xeon).", "Together these used 6.1 vCPU-minutes."]}}